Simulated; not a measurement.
{"formula": "Fe3Sn7", "space_group": "Im-3m", "property": "orbital make-up of the electronic states", "method": {"name": "r²SCAN, with Löwdin's projections of the states", "program": "our DFT code", "known_error": "In our tests on 61 crystals, our DFT code and VASP agreed within 0.05 eV on a centre and 1 point on a share nine times in ten, but another choice of orbitals often changes a share by 10 to 60% of itself, and typically moves a centre by 0.1 eV, or by 0.3 for an early metal's d and 0.7 for a metal's p."}, "notes": ["Our DFT code projects the states on free atoms' orbitals, made orthogonal by Löwdin's method, and our own script averages over energy, so counts and shares are approximate.", "A shell's centre is the mean energy of the middle 80% of its filled states, over all its element's atoms, and its marks are the means around their 10% and 90% points. Its count includes its share of the bonds, so a formally empty shell has one too.", "Energies are from the Fermi level, and states are counted down to −12 eV, or −17 for Sn 5s and Sn 5p. A shell may have gaps between its marks, so its centre is a mean and needn't be a level. Weight in a distant band can pull a mark far out, and the centre too.", "Densities of states are of both spins, and are converged to about 5%, except beside narrow peaks and in dips. Those at the Fermi level are averaged over about 0.1 eV, so beside a steep edge they take in its tail.", "The rest of the states lies in shells that aren't named, such as most elements' outer s, or in no orbital, as between the atoms. Most metals' empty p shells aren't projected on, so their neighbours' counts and shares take in part of that weight.", "These states are calculated without spin–orbit coupling, which would split Sn 5p.", "The remaining notes are on the crystal's structure and ground state.", "r²SCAN puts the magnetic metals Cr, Fe and Co too low in energy beside many of their compounds, so one that has been made can seem unstable, most of all where that element is among its competing phases. r²SCAN puts grey tin, the reference for Sn, about 0.1 eV per atom too far below white tin, the metal (against the real difference in Mehl et al., arXiv:2010.07168). So a metal's formation energy can be about 0.1 eV too high for each Sn atom, as our fit to measured intermetallics also finds, with a wide scatter. That changes its energy above the hull only where elemental Sn is a competing phase.", "A non-collinear magnetic order, of which none was calculated, may be lower.", "r²SCAN can give a metal moments that are too large, or that the real one lacks, and can choose the wrong order."], "caution": "The crystal's structure or ground state is in some doubt; see the notes after the results.", "structure": {"cell": {"a": 9.434}, "sites": [["Fe", "12e", 0.363, 0, 0], ["Sn", "12d", 0.25, 0, 0.5], ["Sn", "16f", 0.1623, 0.1623, 0.1623]], "relaxed_in": "r²SCAN", "starting_structure": "a calculated one from the Alexandria database"}, "values": {"filled_shells": {"Fe 3d": {"electrons_per_atom": 6.8, "centre_eV": -2.65, "lower_mark_eV": -4.3, "upper_mark_eV": -0.8}, "Sn 5s": {"electrons_per_atom": 1.5, "centre_eV": -7.27, "lower_mark_eV": -10.4, "upper_mark_eV": -2.3}, "Sn 5p": {"electrons_per_atom": 2.6, "centre_eV": -3.61, "lower_mark_eV": -8.5, "upper_mark_eV": -0.7}}, "states_at_the_fermi_level_per_eV_per_atom": 0.62, "mean_states_per_eV_per_atom_in_ranges_from_the_fermi_level": {"−1.5 to 0 eV": 0.66, "−0.3 to 0 eV": 0.55, "0 to 0.3 eV": 0.48, "0 to 1.5 eV": 0.68}, "shares_at_the_fermi_level_percent": {"Sn 5p": 45, "Fe 3d": 42, "Sn 5s": 8, "the rest": 5}, "states_at_the_fermi_level_per_eV_per_atom_of_its_element": {"Fe 3d": 0.88, "Sn 5s": 0.071, "Sn 5p": 0.4}}, "ground_state": {"method": "r²SCAN", "program": "our DFT code", "energy_above_hull_meV_per_atom": 228, "magnetic_order": "antiferromagnetic"}, "notes_on_the_results": {"notes": ["Within 1.5 eV of the Fermi level the density of states, per eV and atom and averaged over about 0.1 eV, is highest (0.90) at −1.40 eV. Within 1.5 eV of the Fermi level it is lowest (0.44) at −0.30 eV.", "The remaining notes are on the crystal's structure and ground state.", "In its magnetic order, a distortion strains the crystal by up to 0.3% and shifts atoms by up to 0.02 Å, which is averaged out in the structure that is given."]}, "run_times": {"this_property": ["Our DFT code, r²SCAN single point with density of states (40 atoms, 4×4×4 k-mesh, 7×7×7 k-mesh for the density of states, spin-polarised): 5.5 min on 16 vCPUs (AMD EPYC)."]}}